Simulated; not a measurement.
{"formula": "K2AgBi", "space_group": "Cmcm", "property": "surface energy and band edges", "of": {"face": "(1 1 1)", "termination": "half a plane of Ag, with K at 0.34 Å beneath it as cut"}, "method": {"name": "r²SCAN+rVV10 on a slab", "program": "dft"}, "notes": ["The cut leaves half of one plane on each side, and a face that ends in a whole plane can have very different values.", "The slab is bare and stoichiometric. A learned potential (PET-OMat) chose its cut and starting positions, from which r²SCAN+rVV10 relaxed it.", "The values leave out spin–orbit coupling.", "The remaining notes are on the crystal's structure and ground state.", "The gap in r²SCAN+rVV10 is typically 20 to 30% too narrow, by our tests.", "With spin–orbit coupling a gap in r²SCAN+rVV10 is usually too narrow, so it needn't be nearer the real one than the gap without."], "caution": "Some of these results are doubtful; see the notes after them.", "values": {"surface_energy_J_per_m2": null, "ionisation_energy_eV": null, "electron_affinity_eV": null}, "structure": {"cell": {"a": 10.543, "b": 8.387, "c": 6.286}, "sites": [["K", "8g", 0.1732, 0.3486, 0.25], ["Ag", "4a", 0, 0, 0], ["Bi", "4c", 0, 0.7271, 0.25]], "relaxed_in": "r²SCAN+rVV10", "starting_structure": "a measured one from the Crystallography Open Database", "slab": {"atoms": 48, "thickness_A": 13.6, "surface_cell": {"a": 9.21, "b": 13.47, "gamma": 99.5}}}, "ground_state": {"method": "r²SCAN+rVV10", "program": "dft", "energy_above_hull_meV_per_atom": 0, "magnetic_order": "none"}, "notes_on_the_results": {"notes": ["More than 3.5 Å below the face, neighbouring atoms move 0.7 Å against each other as the slab relaxes, so it may no longer be a piece of this crystal. So its figures are unreliable, and none is given as a value.", "The cut breaks 9.8 K–Bi (3.66 to 3.69 Å) and 1.6 Ag–Bi (2.78 Å) bonds per nm², besides 13.1 K–K (3.65 to 4.50 Å), 9.8 K–Ag (3.79 to 3.99 Å) and 1.6 Ag–Ag (3.14 Å) contacts, for the two new faces together.", "The remaining notes are on the crystal's structure and ground state.", "The crystal's relaxation began in space group C222_1 with 8 atoms in the primitive cell, and ended within 0.03 Å of the higher symmetry of space group Cmcm."], "on_the_method": {"known_error": "None applies, since it gives no value."}}, "run_times": {"this_property": ["The learned potential PET-OMat, first guess at the structure, which DFT may not use (8 atoms): 12 s on 4 vCPUs (AMD EPYC).", "The learned potential PET-OMat, screening and relaxations of candidate slabs, 3 runs (at most 128 atoms): from 38 s (1 face) to 4.6 min (13 faces) on 16 vCPUs (AMD EPYC), summing to 6.5 min.", "r²SCAN+rVV10 relaxation in a fixed cell, 7 runs (cell with vacuum): from 12 s (16 atoms, 9 k-points, 4 steps) to 1.7 min (48 atoms, 4 k-points, 14 steps) on 16 vCPUs (AMD EPYC), summing to 3.7 min.", "r²SCAN+rVV10 single point, 10 runs: from 12 s (16 atoms, 25 k-points, cell with vacuum) to 2.6 min (40 atoms, 54 k-points, cell with vacuum) on 16 vCPUs (AMD EPYC), summing to 6.2 min.", "r²SCAN+rVV10 single point, 8 runs: from 10 s (8 atoms, 48 k-points) to 30 s (16 atoms, 12 k-points, cell with vacuum) on 4 vCPUs (AMD EPYC), summing to 2.5 min.", "r²SCAN+rVV10 single point with band energies, 3 runs (bands at 16 k-points, cell with vacuum): from 22 s (24 atoms, 12 k-points) to 55 s (32 atoms, 20 k-points) on 16 vCPUs (AMD EPYC), summing to 1.9 min.", "r²SCAN+rVV10 single point with band energies, 2 runs (8 atoms, bands at 1 k-point): 10 s (36 k-points) and 12 s (75 k-points) on 4 vCPUs (AMD EPYC).", "HSE06 single point with band energies (8 atoms, 75 k-points, bands at 2 k-points): 22 s on 16 vCPUs (AMD EPYC).", "HSE06 single point, 3 runs (cell with vacuum): from 23 s (16 atoms, 4 k-points) to 54 s (24 atoms, 6 k-points) on 16 vCPUs (AMD EPYC), summing to 1.9 min.", "Together these used 5.7 vCPU-hours.", "These runs were for 5 cuts of its faces together."]}}